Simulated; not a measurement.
{"formula": "PbF2", "space_group": "Fm-3m", "property": "the electronic and static permittivities, Born charges and optical vibrations at Γ", "method": {"name": "the dielectric response, starting from the crystal as relaxed in r²SCANh", "program": "our DFT code", "run_in": "r²SCANh", "as_run": ["Our DFT code calculated the response to a field and the vibrations at Γ by perturbation theory in r²SCANh, for the relaxed crystal."], "by_quantity": ["birefringence: r²SCANh, of the electrons alone, at long wavelengths; in size", "refractive index: r²SCANh, of the electrons alone, at long wavelengths"], "in_general": "Perturbation theory gives the electronic permittivity and, except in most magnets, the Born charges. Where it can't take the ground state's functional, another stands in. Harmonic vibrations give the ions' part. Against measurements, r²SCAN's electronic permittivity was typically 5% off (HSE06's 2%), at worst 31% high or 66% low, and the top frequency 3%. Across 120 crystals, r²SCAN's static permittivity was typically 4% off below 20, and 21% above. Our DFT code gives the electrons' response and force constants. A repeat uses VASP. Our own scripts take slopes where runs give only forces or Berry phases, impose symmetry and sum rules, find the modes, and apply Gonze and Lee's formulas."}, "notes": ["Our DFT code calculated the response to a field and the vibrations at Γ by perturbation theory in r²SCANh, for the relaxed crystal."], "values": {"electronic_permittivity": 3.07, "static_permittivity": 32.2, "refractive_index": 1.753, "birefringence": 0, "lowest_optical_vibration_at_Γ_in_cm⁻¹": 103, "highest_vibration_at_Γ_without_the_longitudinal_shift_in_cm⁻¹": 251, "highest_vibration_at_Γ_with_the_longitudinal_shift_in_cm⁻¹": 332}, "structure": {"cell": {"a": 5.913}, "sites": [["Pb", "4a", 0, 0, 0], ["F", "8c", 0.25, 0.25, 0.25]], "relaxed_in": "r²SCANh", "starting_structure": "a measured one from the Crystallography Open Database"}, "notes_on_the_results": {"notes": ["Electronic permittivity ε∞, with the ions held: 3.07. Well below the gap and above the vibrations, the mean gives a refractive index of 1.753.", "Born charges in e, as means over directions: Pb +3.22, F −1.61.", "Static permittivity, with the ions free and the cell held: 32.2. The ions' part comes from the vibration at 103 cm⁻¹, whose kinetic energy is 85% F and 15% Pb.", "Optical vibrations at Γ, without the longitudinal shift, in cm⁻¹: 103* (×3), 251 (×3). Those marked * are infrared-active. The lowest one's kinetic energy is 85% F and 15% Pb, and the highest one's 100% F. With the field that a long polar wave brings, the highest frequency in any direction is 332 cm⁻¹, and that vibration's kinetic energy is 85% F and 15% Pb."]}, "run_times": {"this_calculation": ["Our DFT code, r²SCANh DFPT Γ-point phonons with their ground state (3 atoms, 6×6×6 k-mesh): 22 s on 16 vCPUs (Intel Xeon).", "Our DFT code, r²SCANh single point (3 atoms, 4×4×4 k-mesh): 3 s on 16 vCPUs (Intel Xeon).", "Our DFT code, r²SCANh DFPT permittivity and Born charges with their ground state (3 atoms, 4×4×4 k-mesh): 7 s on 16 vCPUs (Intel Xeon).", "Together these used 8.5 vCPU-minutes."]}}